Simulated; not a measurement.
{"formula": "Fe2Pd8Ge", "space_group": "C2/m", "property": "orbital make-up of the electronic states", "method": {"name": "r²SCAN, with Löwdin's projections of the states", "program": "our DFT code", "known_error": "In our tests on 61 crystals, our DFT code and VASP agreed within 0.05 eV on a centre and 1 point on a share nine times in ten, but another choice of orbitals often changes a share by 10 to 60% of itself, and typically moves a centre by 0.1 eV, or by 0.3 for an early metal's d and 0.7 for a metal's p."}, "notes": ["Our DFT code projects the states on free atoms' orbitals, made orthogonal by Löwdin's method, and our own script averages over energy, so counts and shares are approximate.", "A shell's centre is the mean energy of the middle 80% of its filled states, over all its element's atoms, and its marks are the means around their 10% and 90% points. Its count includes its share of the bonds, so a formally empty shell has one too.", "Energies are from the Fermi level, and states are counted down to −12 eV, or −17 for Ge 4s and Ge 4p. A shell may have gaps between its marks, so its centre is a mean and needn't be a level. Weight in a distant band can pull a mark far out, and the centre too.", "Densities of states are of both spins, and are converged to about 5%, except beside narrow peaks and in dips. Those at the Fermi level are averaged over about 0.1 eV, so beside a steep edge they take in its tail.", "The rest of the states lies in shells that aren't named, such as most elements' outer s, or in no orbital, as between the atoms. Most metals' empty p shells aren't projected on, so their neighbours' counts and shares take in part of that weight.", "The remaining notes are on the crystal's structure and ground state.", "r²SCAN puts the magnetic metals Cr, Fe and Co too low in energy beside many of their compounds, so one that has been made can seem unstable, most of all where that element is among its competing phases.", "r²SCAN can give a metal moments that are too large, or that the real one lacks, and can choose the wrong order."], "values": {"filled_shells": {"Fe 3d": {"electrons_per_atom": 6.4, "centre_eV": -4.01, "lower_mark_eV": -5.6, "upper_mark_eV": -1.2}, "Pd 4d": {"electrons_per_atom": 9.3, "centre_eV": -3.03, "lower_mark_eV": -5.1, "upper_mark_eV": -1.1}, "Ge 4s": {"electrons_per_atom": 1.5, "centre_eV": -9.12, "lower_mark_eV": -10.3, "upper_mark_eV": -2.1}, "Ge 4p": {"electrons_per_atom": 2.7, "centre_eV": -4.21, "lower_mark_eV": -6.0, "upper_mark_eV": -0.8}}, "states_at_the_fermi_level_per_eV_per_atom": 0.48, "mean_states_per_eV_per_atom_in_ranges_from_the_fermi_level": {"−1.5 to 0 eV": 0.98, "−0.3 to 0 eV": 0.48, "0 to 0.3 eV": 0.56, "0 to 1.5 eV": 0.7}, "shares_at_the_fermi_level_percent": {"Pd 4d": 42, "Fe 3d": 30, "Ge 4p": 7, "Ge 4s": 1, "the rest": 19}, "states_at_the_fermi_level_per_eV_per_atom_of_its_element": {"Fe 3d": 0.79, "Pd 4d": 0.28, "Ge 4s": 0.078, "Ge 4p": 0.38}}, "structure": {"cell": {"a": 13.766, "b": 4.017, "c": 5.966, "beta": 103.72}, "sites": [["Fe", "4i", 0.2819, 0, 0.346], ["Pd", "4i", 0.0973, 0, 0.4622], ["Pd", "4i", 0.175, 0, 0.9273], ["Pd", "4i", 0.3424, 0, 0.7778], ["Pd", "4i", 0.4608, 0, 0.248], ["Ge", "2a", 0, 0, 0]], "relaxed_in": "r²SCAN", "starting_structure": "a calculated one from the Alexandria database"}, "ground_state": {"method": "r²SCAN", "program": "our DFT code", "energy_above_hull_meV_per_atom": 44, "magnetic_order": "ferromagnetic"}, "notes_on_the_results": {"notes": ["Within 1.5 eV of the Fermi level the density of states, per eV and atom and averaged over about 0.1 eV, is highest (1.65) at −1.25 eV. Within 1.5 eV of the Fermi level it is lowest (0.42) at the upper end of that range."]}, "run_times": {"this_property": ["Our DFT code, r²SCAN single point with density of states (11 atoms, 486 k-points, 3,468-point k-mesh for the density of states, spin-polarised): 5.6 min on 16 vCPUs (Intel Xeon)."]}}